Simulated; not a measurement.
{"formula": "Gd2MgCrO6", "space_group": "P-1", "property": "magnetic ground state among collinear orders", "method": {"name": "r²SCAN+U (U = 1 eV on Cr)", "program": "dft", "known_error": "On oxides and halides with a U in our tests, it told rightly whether a magnet has a net moment or is an antiferromagnet in 158 of 184, missed measured ordered moments by 0.3 μB on average, and gave an order to 10 of 11 that really have none. Its competing phases and elements may have used any of our builds. Put on one zero, their energies agreed within 0.13 meV per atom in nine of ten, but about one magnetic run in fifty ended in another state."}, "notes": ["The moments are spins alone, and a site's is that within a sphere whose radius is about 0.4 of its atom's shortest bond.", "In our tests on oxides, the gap in r²SCAN with a U missed measured ones by 0.5 eV on average, and was about as often too wide as too narrow."], "caution": "Some of these results are doubtful; see the notes after them.", "values": {"magnetic_order": "antiferromagnetic", "kind_of_order_is_decided_in_this_method": false, "net_moment_μB_per_formula_unit": 0.0, "site_moments_μB": {"Gd": [6.86, -6.86], "Cr": [1.66, -1.66]}, "list_of_orders": [{"order": "the ground state's order (spins opposed in none of the Cr–Cr pairs at 5.34 Å, all at 5.39 Å, 1/3 at 5.44 Å and all of the Gd–Gd pairs at 3.62 Å)", "energy_meV_per_magnetic_atom": -0.5}, {"order": "spins opposed in all of the Cr–Cr pairs at 5.34 Å, half at 5.39 Å, 1/3 at 5.44 Å and none of the Gd–Gd pairs at 3.62 Å", "energy_meV_per_magnetic_atom": -0.2}, {"order": "spins opposed in all of the Cr–Cr pairs at 5.34 Å, half at 5.39 Å, 2/3 at 5.44 Å and all of the Gd–Gd pairs at 3.62 Å", "energy_meV_per_magnetic_atom": -0.2}, {"order": "parallel spins", "energy_meV_per_magnetic_atom": 0}, {"order": "Cr opposed to Gd", "energy_meV_per_magnetic_atom": 3.1}]}, "structure": {"cell": {"a": 5.345, "b": 5.385, "c": 5.399, "alpha": 119.4, "beta": 90.47, "gamma": 119.25}, "sites": [["Gd", "2i", 0.232, 0.4834, 0.7299], ["Mg", "1a", 0, 0, 0], ["Cr", "1f", 0.5, 0, 0.5], ["O", "2i", 0.198, 0.0002, 0.3187], ["O", "2i", 0.2023, 0.5088, 0.3125], ["O", "2i", 0.3638, 0.094, 0.8387]], "relaxed_in": "r²SCAN+U (U = 1 eV on Cr)", "starting_structure": "a calculated one from the Alexandria database"}, "ground_state": {"method": "r²SCAN+U", "program": "dft", "energy_above_hull_meV_per_atom": 32}, "notes_on_the_results": {"notes": ["By their coarse meshes of k-points, the list's energies can be several meV off.", "The magnetic order is undecided, since the lowest states are too close to rank with confidence. One of them has a net moment of 16.0 μB per formula unit, and the values are for another. Cr spins are parallel out to 5.35 Å, and opposed in all of the Cr–Cr pairs at 5.39 Å and in 1/3 at 5.43 Å. Gd spins are opposed in all of the Gd–Gd pairs at 3.62 Å and in none at 3.74 Å. The spins form (0 1 −1) layers 1.1 to 2.2 Å apart, three up and three down.", "This is the lowest state found from 17 collinear starts. The list's distances and energies, per Gd or Cr atom, are from rougher runs with fewer k-points, on the structure relaxed from parallel spins. With the two compared states relaxed and with the full k-points, this state lies 0.5 meV per Gd or Cr atom below parallel spins. The gap depends on the order: in r²SCAN+U and on the same k-points, another state, with a net moment of 16.0 μB per formula unit, has a gap that is 0.31 eV narrower. In the rougher runs, an opposed order at −0.2 meV per Gd or Cr atom has a gap in r²SCAN+U that is 0.40 eV wider than parallel spins'. The list leaves out further states, from +0.4 up.", "The electrons with a U may settle in several states, and this is the lowest that a search found in this cell."]}}